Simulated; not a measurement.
{"material": "amorphous Zn₅₄In₄₆ oxide", "family": "amorphous oxide semiconductors", "design": {"base": "Zn", "second": "In", "second_percent": 46, "third": null, "third_percent": 0, "fourth": null, "fourth_percent": 0}, "nominal_atomic_percent": {"In": 20.63, "O": 55.16, "Zn": 24.22}, "method": "One cell of this glass, which learned potentials quenched from the melt and DFT then relaxed. One cell's values scatter about the glass's. Springs kept the hot anions from pairing. So fast a quench leaves more disorder than a real glass has, and the composition may really crystallise or unmix. VASP then calculated the cells in r²SCAN+rVV10 at one k-point, without spin. A cell counts as relaxed if no force is over 0.15 eV/Å. A learned potential proposes how the ions follow a strain or a field, and directions in which it slides are pinned. That can leave one cell's modulus a fifth too high. The moduli are Voigt's averages, an upper bound. Neighbours are counted within 1.32 times the cation's usual distance to its three nearest anions, and their means are over the cations. The mean bond length averages each kind of bond's median. The formation energy is from the elements' crystals and molecules, whose runs had their own cutoff and k-meshes, with no correction. The electrons' responses are plain r²SCAN's. ε∞ is from our DFT code, by perturbation theory on a 3×3×3 mesh, with the cells as VASP had relaxed them. The ions' part of κ is VASP's, with Born charges from a finite field at one k-point. The spectrum is VASP's, of independent electrons on a 3×3×3 mesh, with the empty bands raised by HSE06's shift. Tauc's line is fitted where α is 30,000 to 200,000 per cm, and no gap is given where it ends well below the cells' lowest transitions. The index is at 633 nm, from our DFT code's ε∞, with that spectrum's dispersion.", "check_against_measurements": {"summary": "Against measurements on dense films and bulk glasses of oxides and oxynitrides, this method's mean error, and its root-mean-square error in a change, were: density 1% low and 5% (45 cases); Young's modulus 18% low and 21% (29 cases); index 1% high and 3% (34 cases); dielectric constant κ 3% low and 37% (76 cases); Tauc gap 13% low and 23% (31 cases, and 1 with no value). Over amorphous materials of all sorts, they were 1% high and 2% for 50 bond lengths, and 1% high and 13% for 53 coordination numbers. No formation energy or thermal conductivity was compared. Those cases had ε∞ from VASP's finite field at one k-point, so the index and κ with our DFT code's ε∞ haven't been compared with measurements.", "properties": {"density": {"bar": "met", "least_change_taken_as_resolved": "12%"}, "Young's modulus": {"bar": "missed, with an error in a change of 21% (23% among films), against a bar of 11% and 64% for predicting no change", "least_change_taken_as_resolved": "26%"}, "refractive index": {"bar": "missed, with an error in a change of 4.1% among films, against a bar of 3.5% and 19% for predicting no change", "least_change_taken_as_resolved": "7%"}, "dielectric constant κ": {"bar": "missed, with an error in a change of 37% (45% among films), against a bar of 15% and 90% for predicting no change", "least_change_taken_as_resolved": "57%"}, "mean bond length": {"bar": "missed, with an error in a change of 2.7% among films, against a bar of 2% and 22% for predicting no change", "least_change_taken_as_resolved": "4%"}, "mean coordination number": {"bar": "missed, with an error in a change of 13% (15% among films), against a bar of 10% and 69% for predicting no change", "least_change_taken_as_resolved": "17%"}}}, "atoms_in_the_cell": {"In": 20, "O": 53, "Zn": 23}, "density_g_per_cm3": 6.353, "youngs_modulus_gpa": 104.15, "mean_coordination": 4.93, "mean_bond_length_angstrom": 2.086, "formation_energy_ev_per_atom": -1.67, "static_dielectric_constant": 14.549, "refractive_index": 2.245, "bulk_modulus_gpa": 105.827, "shear_modulus_gpa": 38.979, "electronic_dielectric_constant": 4.556, "hse06_gap_between_levels_at_gamma_ev": 2.025, "failures": [], "structure_from_the_learned_potential": {"cubic_cell_side_angstrom": 10.707, "positions_angstrom": {"In": [[6.337, 10.0, 3.517], [3.963, 10.529, 6.699], [4.275, 2.239, 4.013], [9.85, 4.055, 5.033], [5.843, 7.808, 6.106], [3.703, 6.304, 7.814], [7.021, 1.776, 6.474], [8.347, 8.449, 1.076], [1.013, 4.348, 7.806], [2.51, 5.557, 4.562], [7.463, 10.129, 8.865], [10.272, 3.318, 0.492], [3.377, 8.659, 4.076], [5.14, 7.665, 0.547], [3.632, 10.583, 1.388], [0.191, 8.796, 4.076], [5.237, 5.634, 2.907], [2.772, 5.179, 0.039], [2.254, 1.654, 9.713], [0.201, 6.994, 9.604]], "O": [[7.986, 10.212, 2.209], [5.458, 2.913, 7.943], [2.65, 3.381, 8.735], [10.176, 3.291, 9.105], [8.596, 0.593, 7.431], [6.852, 1.195, 10.313], [1.926, 5.972, 8.945], [5.22, 1.012, 2.638], [7.566, 0.427, 4.867], [9.086, 9.961, 10.276], [2.762, 4.899, 6.51], [5.986, 2.937, 4.992], [4.075, 8.3, 7.487], [10.103, 5.85, 7.926], [1.68, 7.37, 4.09], [9.638, 7.702, 2.712], [0.745, 0.68, 8.345], [3.339, 1.727, 5.833], [9.911, 1.538, 1.432], [0.362, 2.929, 6.321], [2.074, 9.469, 2.565], [1.569, 0.286, 0.401], [1.68, 3.495, 0.672], [8.878, 2.79, 3.797], [6.926, 5.354, 4.096], [6.261, 3.904, 1.706], [2.107, 9.943, 5.678], [9.479, 6.067, 5.098], [3.657, 4.17, 3.408], [5.721, 5.888, 7.098], [4.37, 6.807, 4.591], [7.681, 8.21, 7.454], [3.735, 6.356, 1.599], [6.66, 8.583, 10.146], [1.092, 6.491, 0.805], [5.949, 0.217, 7.552], [6.776, 6.826, 1.655], [0.802, 4.651, 3.593], [1.037, 8.745, 8.844], [2.297, 1.616, 3.187], [4.56, 5.813, 9.745], [4.842, 9.015, 2.352], [10.121, 8.868, 6.055], [3.42, 8.768, 0.107], [7.413, 5.165, 9.529], [3.477, 0.246, 8.651], [8.151, 3.661, 6.658], [9.302, 4.771, 1.501], [9.047, 7.116, 10.377], [7.308, 8.37, 4.691], [4.114, 1.574, 0.167], [10.707, 0.177, 3.941], [4.92, 9.609, 5.118]], "Zn": [[5.761, 4.534, 8.86], [6.569, 4.645, 5.891], [8.734, 4.429, 8.342], [1.556, 1.054, 4.989], [1.916, 3.405, 2.591], [10.07, 1.807, 7.656], [3.704, 3.125, 7.101], [7.242, 3.508, 3.341], [5.768, 2.161, 1.038], [7.592, 5.226, 0.788], [8.177, 6.844, 3.859], [9.375, 7.147, 6.657], [8.37, 9.742, 5.962], [2.23, 7.862, 1.471], [0.838, 0.594, 2.174], [8.349, 0.745, 0.682], [0.792, 9.773, 7.143], [7.547, 7.101, 9.087], [10.597, 5.975, 2.332], [2.976, 9.094, 9.014], [8.961, 0.915, 3.512], [5.199, 1.301, 9.141], [0.199, 10.265, 9.882]]}}, "structure_relaxed_by_dft": {"cubic_cell_side_angstrom": 10.67, "positions_angstrom": {"In": [[6.307, 9.961, 3.502], [3.937, 10.502, 6.674], [4.259, 2.218, 4.003], [9.826, 4.032, 5.004], [5.825, 7.786, 6.081], [3.694, 6.288, 7.792], [6.99, 1.774, 6.462], [8.322, 8.416, 1.065], [1.031, 4.318, 7.754], [2.516, 5.526, 4.533], [7.432, 10.08, 8.822], [10.233, 3.322, 0.485], [3.347, 8.623, 4.078], [5.111, 7.644, 0.55], [3.597, 10.562, 1.404], [0.198, 8.782, 4.068], [5.225, 5.615, 2.895], [2.77, 5.155, 0.044], [2.238, 1.662, 9.692], [0.196, 6.957, 9.558]], "O": [[7.957, 10.174, 2.2], [5.478, 2.89, 7.913], [2.667, 3.383, 8.708], [10.173, 3.287, 9.055], [8.564, 0.588, 7.409], [6.828, 1.198, 10.262], [1.927, 5.949, 8.913], [5.21, 1.004, 2.621], [7.51, 0.438, 4.854], [9.045, 9.914, 10.241], [2.76, 4.878, 6.482], [5.967, 2.936, 4.969], [4.06, 8.282, 7.451], [10.086, 5.817, 7.869], [1.662, 7.337, 4.156], [9.626, 7.7, 2.687], [0.746, 0.684, 8.341], [3.337, 1.734, 5.827], [9.884, 1.535, 1.399], [0.407, 2.849, 6.244], [2.022, 9.416, 2.573], [1.567, 0.283, 0.422], [1.679, 3.463, 0.646], [8.864, 2.777, 3.756], [6.915, 5.34, 4.08], [6.238, 3.909, 1.693], [2.087, 9.936, 5.661], [9.467, 6.045, 5.057], [3.66, 4.146, 3.381], [5.709, 5.869, 7.087], [4.37, 6.777, 4.584], [7.648, 8.179, 7.428], [3.705, 6.341, 1.608], [6.623, 8.551, 10.105], [1.079, 6.444, 0.794], [5.923, 0.2, 7.517], [6.76, 6.822, 1.663], [0.81, 4.614, 3.579], [1.022, 8.711, 8.817], [2.298, 1.591, 3.193], [4.557, 5.803, 9.726], [4.801, 8.979, 2.354], [10.081, 8.843, 6.04], [3.402, 8.753, 0.11], [7.399, 5.123, 9.495], [3.458, 0.257, 8.629], [8.152, 3.637, 6.608], [9.272, 4.756, 1.514], [9.01, 7.072, 10.333], [7.283, 8.34, 4.664], [4.09, 1.584, 0.181], [10.648, 0.195, 3.959], [4.895, 9.582, 5.094]], "Zn": [[5.738, 4.513, 8.835], [6.55, 4.64, 5.866], [8.709, 4.412, 8.292], [1.486, 1.146, 5.048], [1.92, 3.371, 2.567], [10.033, 1.79, 7.627], [3.728, 3.132, 7.075], [7.215, 3.487, 3.332], [5.749, 2.167, 1.033], [7.574, 5.222, 0.784], [8.159, 6.825, 3.813], [9.338, 7.123, 6.621], [8.341, 9.717, 5.931], [2.195, 7.84, 1.446], [0.815, 0.587, 2.195], [8.313, 0.748, 0.679], [0.783, 9.743, 7.125], [7.504, 7.058, 9.05], [10.57, 5.956, 2.349], [2.96, 9.068, 8.982], [8.907, 0.904, 3.499], [5.166, 1.282, 9.119], [0.196, 10.223, 9.875]]}}, "run_times": ["r²SCAN response to a field in our DFT code, 4 runs (96 to 98 atoms): 30 to 36 s each on one H100."]}